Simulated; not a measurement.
{"formula": "K2TeO2F4", "space_group": "I4/m", "property": "band gap under pressure", "method": {"name": "r²SCAN, from cells of slightly less and more volume with the shape and atoms relaxed, at 0 K", "program": "dft", "known_error": "In our tests of r²SCAN on nine mostly stiff crystals without moments, the gap's dE/d ln V was on average 1.0 eV from the measured one and its dE/dP 7 meV per GPa, though a soft crystal's error per GPa can be many times that."}, "notes": ["The slopes leave out spin–orbit coupling, which can change them.", "The remaining notes are on the crystal's structure and ground state.", "The gap in r²SCAN is typically 20 to 30% too narrow, by our tests."], "caution": "Some of these results are doubtful; see the notes after them.", "structure": {"cell": {"a": 5.675, "c": 9.544}, "sites": [["K", "4d", 0, 0.5, 0.25], ["Te", "2a", 0, 0, 0], ["O", "4e", 0, 0, 0.1896], ["F", "8h", 0.1688, 0.2973, 0]], "relaxed_in": "r²SCAN", "starting_structure": "a calculated one, made by putting other elements into a structure from the Materials Project or the Crystallography Open Database and relaxing it with the learned potential PET-OMat"}, "values": {"gap_slope_with_pressure_meV_per_GPa": 41.6, "gap_slope_with_log_volume_eV": -0.75, "least_direct_gap_slope_with_log_volume_eV": -0.56, "hydrostatic_bulk_modulus_GPa": 18.0}, "ground_state": {"method": "r²SCAN", "program": "dft", "energy_above_hull_meV_per_atom": 0, "band_gap_eV": 4.17, "band_gap_with_spin_orbit_eV": 4.16, "magnetic_order": "none"}, "notes_on_the_results": {"notes": ["With 2% less and more volume (steps of 0.02 in ln V), and the shape and atoms relaxed, the pressure changes by +0.38 and −0.34 GPa, which is a bulk modulus of 18.0 GPa. Each 1% of volume changes a by 0.37% and c by 0.25%.", "The r²SCAN gap changes by +15 meV when squeezed and by −15 meV when stretched, so dE/d ln V is −0.75 eV and dE/dP is 41.6 meV per GPa.", "The least direct gap changes by +11 meV when squeezed and by −12 meV when stretched, so its dE/d ln V is −0.56 eV and its dE/dP is 31.2 meV per GPa.", "A slope of under 1 eV in the volume is within the method's error, so even its sign is unsure."]}, "run_times": {"this_property": ["r²SCAN relaxation in a fixed cell, 7 runs (9 atoms, 245 k-points): from 4 s (1 step) to 14 s (2 steps) on 16 vCPUs (Intel Xeon), summing to 56 s.", "r²SCAN single point with band energies, 3 runs (9 atoms, 4×4×4 k-mesh, bands at 44 k-points): 9 s each on 4 vCPUs (Intel Xeon), summing to 27 s.", "Together these used 17 vCPU-minutes."]}}